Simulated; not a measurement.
{"formula": "CsYZnSe3", "space_group": "Cmcm", "property": "relaxed structure and ground state", "method": {"name": "rev-vdW-DF2", "program": "VASP 6.6.1", "in_general": "The crystal is relaxed with density functional theory in VASP, a plane-wave PAW code, using rev-vdW-DF2, a nonlocal van der Waals functional, with spin. DFT starts from a learned potential's guess (PET-MAD or PET-OMat) where that lies near the starting structure, and from the starting structure too where the guess goes far. A few collinear magnetic orders are tried wherever a moment survives, and the relaxation keeps the starting symmetry unless such an order lowers it. All this is at 0 K, for perfectly ordered crystals, without zero-point energy, spin–orbit coupling or a Hubbard U. VASP gives the energies, forces and stresses, and our own optimiser moves the atoms and the cell, with the stress corrected for the finite cutoff."}, "values": {"volume_Å3_per_atom": 29.67, "density_g_per_cm3": 4.89, "formation_energy_eV_per_atom": -1.463, "band_gap_eV": 2.06, "least_direct_gap_eV": 2.06, "magnetic_order": "none"}, "structure": {"cell": {"a": 4.139, "b": 15.788, "c": 10.897}, "sites": [["Cs", "4c", 0, 0.258, 0.25], ["Y", "4a", 0, 0, 0], ["Zn", "4c", 0, 0.5405, 0.25], ["Se", "4c", 0, 0.9441, 0.25], ["Se", "8f", 0, 0.38, 0.5571]], "relaxed_in": "rev-vdW-DF2", "starting_structure": "a measured one from the Crystallography Open Database", "before_relaxation": {"space_group": "Cmcm", "cell": {"a": 4.141, "b": 15.814, "c": 10.928}, "sites": [["Cs", "4c", 0, 0.259, 0.25], ["Y", "4a", 0, 0, 0], ["Zn", "4c", 0, 0.5406, 0.25], ["Se", "4c", 0, 0.9456, 0.25], ["Se", "8f", 0, 0.3813, 0.5578]]}}, "measured": ["Measured at 153 K: a = 4.141 Å, b = 15.814 Å and c = 10.928 Å (Mitchell et al., Inorganic Chemistry, 2002; COD 4317677). The relaxed volume is 0.5% smaller. In the measured cell, the relaxed fractional coordinates put every atom within 0.03 Å of its measured place."], "notes_on_the_results": {"notes": ["Relaxed CsYZnSe₃: space group Cmcm, 12 atoms in the primitive cell, 29.67 Å³ per atom, 4.89 g/cm³", "Neighbours: Cs has 8 Se (2 at 3.59, 4 at 3.67 and 2 at 3.86 Å). Y has 6 Se (2 at 2.86 and 4 at 2.87 Å) [YSe₆ octahedron]. Zn has 4 Se (2 at 2.45 and 2 at 2.57 Å) [ZnSe₄ tetrahedron, angles 107 to 118°]. Se1 has 2 Zn at 2.57 Å (107° apart), 2 Y at 2.86 Å and 2 Cs at 3.59 Å. Se2 has 1 Zn at 2.45 Å, 2 Y at 2.87 Å and 3 Cs (2 at 3.67 and 1 at 3.86 Å). The shortest Y–Zn distance is 3.48 Å.", "Formation energy: −1.463 eV per atom, from bcc Cs (space group Im-3m), hcp Y (space group P6_3/mmc), hcp Zn (space group P6_3/mmc) and trigonal Se (space group P3_121).", "Magnetism: no moments survive from a start with parallel spins.", "Band gap (rev-vdW-DF2): 2.06 eV, direct, at Γ."]}, "run_times": {"this_calculation": ["VASP, rev-vdW-DF2 single point, 2 runs (12 atoms): 2.3 min (20 k-points, spin-polarised, light settings) and 13 min (81 k-points) on 16 vCPUs.", "The learned potential PET-OMat, finite-difference Hessian to precondition DFT's relaxation (12 atoms): 11 s on 4 vCPUs (AMD EPYC).", "VASP, rev-vdW-DF2 relaxation (12 atoms, 20 k-points, 4 steps): 3.4 min on 16 vCPUs (AMD EPYC).", "VASP, rev-vdW-DF2 single point with band energies (12 atoms, 48 k-points, bands at 53 k-points): 6.1 min on 16 vCPUs (AMD EPYC).", "Together these used 6.6 vCPU-hours."]}}